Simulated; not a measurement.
{"formula": "Cu4Au3Ga", "space_group": "Immm", "property": "relaxed structure and formation energy", "method": {"name": "r²SCAN", "program": "our DFT code", "known_error": "On alloys and other crystals with few anions or none in our tests, it missed measured formation enthalpies by 0.05 eV per atom and volumes by 1.5% on average. Its competing phases and elements may have used any of our builds. Put on one zero, their energies agreed within 0.13 meV per atom in nine of ten, but about one magnetic run in fifty ended in another state."}, "notes": ["A learned potential took the relaxation's first steps, and DFT finished it. No distortion of lower symmetry was looked for, except any that an order of spins or orbitals brings, so the crystal may be unstable against one.", "The values with spin–orbit coupling rest on a further run, with no atom moved. All the others leave it out. In our tests on six compounds, our DFT code and VASP differed by 0.01 eV per atom on average in the coupling's effect on the formation energy.", "The hull is built from a list of measured and predicted phases of these elements, in the same method. Most of those were relaxed by a learned potential and then loosely by DFT, which in a few left the potential's cell as it was.", "In our tests the cohesive energies of 22 transition metals missed by 0.4 eV per atom on average, and a compound carries its elements' errors in proportion.", "The states at the Fermi level are averaged over about 0.1 eV.", "A label such as Cu1 counts that element's sites, in the structure's order.", "The formation energy is relative to fcc Cu, fcc Au and α-Ga.", "Our list of phases has no other structure of this formula, so none was compared."], "structure": {"cell": {"a": 3.679, "b": 3.932, "c": 15.778}, "sites": [["Cu", "4i", 0, 0, 0.2466], ["Cu", "4j", 0.5, 0, 0.1352], ["Au", "2a", 0, 0, 0], ["Au", "4j", 0.5, 0, 0.3663], ["Ga", "2c", 0.5, 0.5, 0]], "relaxed_in": "r²SCAN", "before_relaxation": {"source": "a calculated one from the Alexandria database", "space_group": "Immm", "cell": {"a": 3.765, "b": 3.984, "c": 15.774}, "sites": [["Cu", "4i", 0, 0, 0.2469], ["Cu", "4j", 0.5, 0, 0.1356], ["Au", "2a", 0, 0, 0], ["Au", "4j", 0.5, 0, 0.3666], ["Ga", "2c", 0.5, 0.5, 0]]}}, "values": {"formation_energy_eV_per_atom": -0.062, "energy_above_hull_meV_per_atom": 27, "cohesive_energy_eV_per_atom": 3.65, "band_gap_eV": 0.0, "states_at_fermi_level_per_eV_per_atom": 0.24, "unenhanced_sommerfeld_coefficient_mJ_per_K2_per_mol_of_atoms": 0.57, "density_g_per_cm3": 13.31, "volume_Å3_per_atom": 14.27, "magnetic_order": "none", "formation_energy_with_spin_orbit_eV_per_atom": -0.074, "band_gap_with_spin_orbit_eV": 0.0, "states_at_fermi_level_with_spin_orbit_per_eV_per_atom": 0.25, "dimensions_of_bonding": 3, "is_polar": false, "nearest_neighbours_Å": {"Cu–Cu": 2.54, "Cu–Au": 2.64, "Au–Ga": 2.69}, "neighbours": {"Cu1": "8 Cu (2 at 2.54, 4 at 2.69 and 2 at 2.71 Å) and 4 Au (2 at 2.64 and 2 at 2.65 Å) [cuboctahedron]", "Cu2": "4 Cu (2 at 2.54 and 2 at 2.71 Å), 6 Au (4 at 2.69 and 2 at 2.82 Å) and 2 Ga at 2.90 Å [cuboctahedron]", "Au1": "4 Ga at 2.69 Å, 4 Cu at 2.82 Å and 4 Au at 2.88 Å [cuboctahedron]", "Au2": "8 Cu (2 at 2.64, 2 at 2.65 and 4 at 2.69 Å), 2 Ga at 2.80 Å and 2 Au at 2.88 Å [cuboctahedron]", "Ga": "8 Au (4 at 2.69 and 4 at 2.80 Å) and 4 Cu at 2.90 Å [cuboctahedron]"}, "shortest_distances_of_other_pairs_Å": {"Ga–Ga": 3.68}, "lowest_mixture_of_other_formulas": [{"formula": "Cu3Au", "space_group": "Pm-3m", "share_of_atoms": 0.5, "formation_energy_eV_per_atom": -0.041, "structure_is_from": "the Materials Project"}, {"formula": "CuAu", "space_group": "P4/mmm", "share_of_atoms": 0.25, "formation_energy_eV_per_atom": -0.055, "structure_is_from": "the Materials Project"}, {"formula": "AuGa", "space_group": "Pnma", "share_of_atoms": 0.25, "formation_energy_eV_per_atom": -0.219, "structure_is_from": "the Materials Project"}], "energy_above_that_mixture_meV_per_atom": 27}, "notes_on_the_results": {"notes": ["The relaxed crystal is itself among the listed phases, one from Alexandria.", "No lower state came from starting with parallel spins."]}, "run_times": {"relaxation_and_ground_state": ["The learned potential PET-MAD, first guess at the structure, which DFT may not use (8 atoms): 14 s on 4 vCPUs (Intel Xeon).", "Our DFT code, r²SCAN single point, 5 runs (8 atoms): from 10 s (320 k-points, light settings) to 22 s (800 k-points) on 4 vCPUs (AMD EPYC), summing to 72 s.", "Our DFT code, r²SCAN relaxation, 2 runs (8 atoms): 9 s (320 k-points, 5 steps) and 17 s (800 k-points, 6 steps) on 16 vCPUs (AMD EPYC).", "Our DFT code, r²SCAN single point with band energies (8 atoms, 384 k-points, bands at 296 k-points): 13 s on 16 vCPUs (AMD EPYC).", "Our DFT code, r²SCAN single point with density of states (8 atoms, 243 k-points, 1,944-point k-mesh for the density of states): 9 s on 16 vCPUs (AMD EPYC).", "Our DFT code, r²SCAN+SOC single point with density of states (8 atoms, 243 k-points, 1,944-point k-mesh for the density of states): 42 s on 16 vCPUs (AMD EPYC).", "Together these used 30 vCPU-minutes."]}}